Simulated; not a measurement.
{"material": "amorphous SiO₂/largely crystalline HfO₂ with an oxide layer of 50% Mo and 50% P", "family": "dipole layers between amorphous silica and largely crystalline hafnia", "design": {"dopant": "Mo", "codopant": "P", "share": 50}, "added_cations_1e14_per_cm2": {"Mo": 3.63, "P": 3.63}, "method": "Learned potentials made this structure. NEP89 quenched the two films, and PET-MAD relaxed them, and then, with every mass set to 25 u, melted the middle of the stack at 5000 K, held it at 3200 K for 4.5 ps, cooled it to 1400 K in 9 ps and then to 100 K, and relaxed it. r²SCAN at 500 eV (PAW, Γ point, dipole correction) then relaxed it for up to 12 steps, towards 0.12 eV/Å. Atoms tagged 0 stayed where the potentials put them, and those tagged 2 moved as one body. The undoped stacks' and crystalline oxides' values were calculated beforehand in the DFT code, with the same PAW files. A threshold shift is the vacuum step of a blank, which is the same stack with a layer of HfO₂, less this stack's. In trials with P alone, no chain of bonds joined the silica to the hafnia in 3 of 16 cells. The shift of such a cell is that of two separate faces with the oxide between them, and not of a bonded gate stack.", "check_against_measurements": "This method missed its check: for six elements, differences between mean shifts were 0.32 V off, where 0.25 was allowed and predicting no change gives 0.44. That supports a large change's direction, and not its size. The other quantities are unchecked. No measured shift was compared for Mo. No measured shift was compared for P.", "limits": "There is no silicon channel, gate metal or fixed charge, and the layer was put at the interface by hand. The potentials have no explicit long-range electrostatics. PET-MAD's energies favour large dipoles more than r²SCAN's do, so it probably exaggerates differences between layers. The slab's free faces can set its gap. The melt's height is fixed by an assumed volume for each oxide, which the added thickness mostly repeats.", "note": "This is one small glass. Its step scatters from glass to glass by 0.6 to 1.2 V, depending on the layer, so only the mean of many is a prediction. A state's shares are as the DFT code divides it among the atoms, and another division would give other shares.", "zero_of_the_shifts": "The blank only adds HfO₂ to HfO₂, which should shift nothing, yet its vacuum step lies 0.26 ± 0.05 V from that of the stack with no layer, for an unknown cause. So the zero of these shifts is unsure by about that much, and those from the blank were mostly more negative than the measured ones.", "threshold_shift_of_all_cells_V": {"mean": -0.335, "standard_error": 0.084, "cells": 124, "mean_from_the_stack_with_no_layer": -0.061}, "r2SCAN": {"vacuum_step_hafnia_less_silica_eV": -1.59, "slab_gap_eV": 2.665, "highest_filled_state_shares": {"O": 0.94, "Si": 0.0, "Hf": 0.01, "P": 0.04, "Mo": 0.0}, "lowest_empty_state_shares": {"O": 0.38, "Si": 0.0, "Hf": 0.03, "P": 0.01, "Mo": 0.58}, "threshold_shift_V": 0.323, "largest_force_left_eV_per_angstrom": 0.348, "dopants": {"Mo": {"effective_coordination_number": 3.78, "oxygen_bond_angstrom": 1.781, "share_of_its_oxygens_on_Si": 0.06, "share_of_its_oxygens_on_Hf": 0.56}, "P": {"effective_coordination_number": 3.86, "oxygen_bond_angstrom": 1.537, "share_of_its_oxygens_on_Si": 0.07, "share_of_its_oxygens_on_Hf": 0.6}}, "Si_O_Si_bridges": 47, "oxygens_on_one_Si": 2, "O_O_bonds": 0}, "structure_from_the_learned_potentials": {"cell_angstrom": [10.5, 10.5, 31.0], "elements": "O O Si O O O O O O Si Si O Si Si Si O O O Si O O O Si O O O Si Si O O Si O O O Si O Si O O Si O O O O O Si O Si O Si Si O O Si Si Si O O O O O Si O O O O Si Si O O O O Hf O O Hf Hf O O Hf O O O Hf O O O O O O O O O Hf O O O Hf Hf O O Hf O Hf O O Hf O Hf O Hf O O O Hf O Hf Hf O O O O O Hf Hf O Hf Hf Hf Hf O O O O O O Hf O O O O Hf O O P O O O O O O O O O Mo O O P O Mo O Mo O P O P O Mo O O O O O O", "tags": "011110111000001011111011111000010110111000100010011000110110111011010101211221211111222112112222112221111222212121111222221121121111112211222222111111111111111111111111111111", "positions_angstrom": [[4.499, 5.243, 8.317], [1.857, 2.483, 10.11], [5.678, 4.589, 12.222], [7.124, 8.072, 13.309], [2.51, 0.89, 12.262], [5.368, 9.921, 8.147], [6.869, 5.385, 13.016], [10.07, 0.244, 10.29], [10.278, 6.054, 10.704], [0.792, 3.009, 8.968], [7.914, 2.068, 6.694], [8.447, 5.785, 8.827], [2.76, 0.124, 5.953], [0.438, 2.083, 6.183], [8.97, 6.71, 9.984], [2.792, 8.955, 5.54], [1.624, 6.136, 12.567], [9.358, 8.236, 9.53], [0.196, 6.783, 12.107], [7.808, 6.833, 11.099], [0.225, 8.407, 11.736], [0.823, 3.657, 5.798], [4.171, 8.614, 11.018], [5.992, 1.168, 10.164], [8.31, 9.542, 11.583], [8.126, 1.924, 11.384], [1.71, 2.209, 11.727], [3.788, 9.513, 8.341], [1.086, 4.467, 8.249], [6.609, 2.054, 5.688], [2.963, 7.455, 6.371], [4.148, 7.153, 10.348], [4.731, 3.863, 6.063], [5.856, 2.958, 12.246], [4.332, 5.607, 9.888], [4.02, 1.155, 5.535], [2.729, 4.975, 12.152], [3.34, 8.876, 12.404], [5.727, 8.896, 11.261], [8.201, 5.135, 7.37], [9.337, 1.757, 5.94], [6.716, 5.608, 6.801], [0.15, 1.987, 12.083], [8.079, 3.522, 7.398], [2.84, 0.066, 7.572], [6.01, 0.874, 8.563], [5.639, 4.995, 10.64], [5.057, 2.26, 6.221], [9.622, 5.495, 6.6], [9.614, 1.732, 10.866], [6.572, 1.625, 11.64], [3.342, 8.028, 7.848], [1.396, 0.926, 5.493], [5.08, 5.308, 6.788], [2.667, 10.101, 13.22], [7.808, 6.686, 12.72], [7.493, 1.018, 7.884], [1.366, 9.638, 14.064], [5.097, 5.768, 19.448], [1.676, 6.366, 6.387], [2.984, 4.965, 10.536], [6.885, 9.343, 12.286], [9.86, 2.882, 9.734], [4.261, 6.503, 5.99], [3.502, 9.605, 9.929], [9.406, 6.56, 13.13], [0.707, 5.04, 6.737], [9.667, 9.254, 10.775], [0.707, 1.94, 7.765], [2.188, 3.508, 12.545], [5.08, 1.998, 7.834], [6.422, 0.368, 12.696], [9.154, 4.716, 23.968], [0.891, 7.013, 17.318], [3.611, 0.454, 19.792], [3.903, 2.129, 25.074], [7.403, 2.13, 25.076], [3.06, 7.154, 20.322], [5.652, 6.078, 25.448], [0.254, 5.741, 21.382], [2.148, 5.27, 21.947], [5.265, 10.299, 21.768], [0.427, 6.886, 19.79], [6.693, 10.068, 17.729], [0.399, 8.853, 23.692], [9.156, 3.274, 25.498], [3.902, 8.852, 23.689], [0.55, 0.474, 16.812], [8.713, 2.192, 21.315], [3.907, 6.13, 23.49], [7.406, 9.072, 20.974], [8.296, 2.562, 14.59], [7.397, 8.851, 23.69], [9.147, 9.965, 23.975], [7.401, 6.132, 23.49], [9.148, 0.83, 25.448], [9.68, 9.018, 19.048], [0.231, 1.656, 21.476], [5.65, 9.968, 23.978], [7.407, 3.602, 23.682], [2.152, 3.272, 25.491], [0.201, 8.976, 20.692], [5.874, 4.881, 21.87], [3.92, 9.01, 20.699], [9.516, 7.5, 21.696], [0.403, 6.133, 23.488], [5.655, 4.718, 23.967], [5.652, 0.833, 25.454], [0.4, 7.375, 25.078], [2.187, 5.05, 18.854], [3.901, 7.376, 25.078], [7.577, 6.761, 19.562], [9.147, 8.52, 25.502], [0.794, 3.688, 20.429], [9.341, 7.432, 17.971], [7.003, 0.656, 19.286], [7.345, 0.514, 21.196], [0.401, 2.129, 25.072], [2.151, 6.076, 25.444], [3.905, 3.6, 23.68], [2.151, 0.83, 25.445], [0.399, 0.881, 23.489], [3.546, 1.314, 16.656], [7.389, 3.687, 21.105], [7.398, 7.376, 25.079], [0.679, 0.524, 19.926], [7.425, 7.303, 21.546], [2.151, 9.964, 23.973], [4.008, 1.614, 21.417], [1.965, 0.449, 18.39], [3.708, 0.052, 14.448], [2.135, 1.924, 21.913], [9.486, 10.316, 21.794], [9.0, 4.836, 21.832], [3.909, 0.881, 23.491], [2.151, 8.519, 25.501], [4.083, 5.753, 21.315], [2.173, 9.408, 21.756], [7.398, 0.882, 23.492], [0.403, 3.602, 23.678], [5.648, 8.523, 25.507], [2.155, 4.716, 23.967], [9.151, 6.078, 25.446], [5.654, 3.276, 25.493], [3.815, 10.384, 15.986], [7.649, 4.0, 19.208], [7.58, 3.596, 16.813], [2.111, 2.515, 18.622], [7.426, 1.078, 16.54], [9.69, 2.937, 18.104], [5.291, 8.707, 18.853], [4.227, 5.099, 12.823], [3.467, 3.607, 20.421], [5.225, 9.976, 16.292], [4.295, 3.08, 16.23], [3.638, 7.041, 17.604], [9.057, 5.398, 17.706], [2.13, 3.698, 19.586], [5.27, 7.508, 21.521], [0.078, 9.901, 15.443], [9.336, 0.099, 14.58], [2.186, 7.043, 18.492], [5.988, 2.248, 21.343], [7.454, 2.407, 15.763], [5.882, 2.657, 15.357], [8.634, 3.942, 17.98], [2.02, 8.918, 19.061], [5.992, 6.95, 18.495], [9.845, 8.454, 16.136], [4.586, 3.885, 17.661], [2.733, 9.597, 16.664], [7.57, 8.344, 17.513], [6.148, 6.24, 16.982], [3.242, 3.994, 15.292]]}, "structure_after_r2SCAN": {"cell_angstrom": [10.5, 10.5, 31.0], "elements": "O O Si O O O O O O Si Si O Si Si Si O O O Si O O O Si O O O Si Si O O Si O O O Si O Si O O Si O O O O O Si O Si O Si Si O O Si Si Si O O O O O Si O O O O Si Si O O O O Hf O O Hf Hf O O Hf O O O Hf O O O O O O O O O Hf O O O Hf Hf O O Hf O Hf O O Hf O Hf O Hf O O O Hf O Hf Hf O O O O O Hf Hf O Hf Hf Hf Hf O O O O O O Hf O O O O Hf O O P O O O O O O O O O Mo O O P O Mo O Mo O P O P O Mo O O O O O O", "tags": "011110111000001011111011111000010110111000100010011000110110111011010101211221211111222112112222112221111222212121111222221121121111112211222222111111111111111111111111111111", "positions_angstrom": [[4.499, 5.243, 8.317], [1.902, 2.524, 10.072], [5.708, 4.55, 12.23], [7.122, 8.051, 13.285], [2.644, 0.907, 12.1], [5.368, 9.921, 8.147], [6.886, 5.365, 13.016], [10.119, 0.212, 10.28], [10.295, 6.022, 10.716], [0.792, 3.009, 8.968], [7.914, 2.068, 6.694], [8.447, 5.785, 8.827], [2.76, 0.124, 5.953], [0.438, 2.083, 6.183], [8.995, 6.688, 9.99], [2.792, 8.955, 5.54], [1.647, 6.102, 12.589], [9.399, 8.21, 9.545], [0.223, 6.752, 12.115], [7.831, 6.804, 11.102], [0.296, 8.372, 11.738], [0.823, 3.657, 5.798], [4.292, 8.606, 10.968], [6.005, 1.168, 10.161], [8.408, 9.507, 11.631], [8.168, 1.873, 11.368], [1.774, 2.214, 11.673], [3.788, 9.513, 8.341], [1.086, 4.467, 8.249], [6.609, 2.054, 5.688], [2.963, 7.455, 6.371], [4.24, 7.14, 10.331], [4.731, 3.863, 6.063], [5.887, 2.925, 12.244], [4.367, 5.589, 9.892], [4.02, 1.155, 5.535], [2.764, 4.962, 12.164], [3.526, 8.885, 12.384], [5.856, 8.899, 11.142], [8.201, 5.135, 7.37], [9.337, 1.757, 5.94], [6.716, 5.608, 6.801], [0.229, 1.948, 12.052], [8.079, 3.522, 7.398], [2.84, 0.066, 7.572], [6.01, 0.874, 8.563], [5.655, 4.948, 10.647], [5.057, 2.26, 6.221], [9.622, 5.495, 6.6], [9.658, 1.693, 10.865], [6.613, 1.601, 11.632], [3.342, 8.028, 7.848], [1.396, 0.926, 5.493], [5.08, 5.308, 6.788], [2.878, 10.175, 13.098], [7.826, 6.664, 12.72], [7.493, 1.018, 7.884], [1.59, 9.755, 13.976], [5.394, 6.053, 19.142], [1.676, 6.366, 6.387], [3.008, 4.986, 10.552], [6.949, 9.32, 12.251], [9.878, 2.863, 9.747], [4.261, 6.503, 5.99], [3.535, 9.587, 9.93], [9.426, 6.554, 13.132], [0.707, 5.04, 6.737], [9.738, 9.223, 10.782], [0.707, 1.94, 7.765], [2.23, 3.488, 12.546], [5.08, 1.998, 7.834], [6.468, 0.331, 12.67], [9.476, 5.056, 23.674], [1.203, 7.422, 17.048], [3.926, 0.794, 19.505], [4.224, 2.47, 24.78], [7.724, 2.47, 24.782], [3.402, 7.511, 20.029], [5.973, 6.419, 25.155], [0.561, 6.078, 21.096], [2.46, 5.625, 21.649], [5.592, 10.645, 21.48], [0.767, 7.232, 19.524], [7.004, 10.414, 17.514], [0.72, 9.193, 23.398], [9.477, 3.614, 25.204], [4.224, 9.192, 23.396], [0.8, 0.691, 16.601], [9.03, 2.548, 21.033], [4.228, 6.47, 23.196], [7.723, 9.415, 20.679], [8.304, 2.776, 14.177], [7.718, 9.191, 23.397], [9.469, 10.305, 23.682], [7.722, 6.472, 23.196], [9.47, 1.17, 25.154], [9.98, 9.348, 18.762], [0.548, 2.001, 21.189], [5.972, 10.308, 23.685], [7.728, 3.942, 23.388], [2.473, 3.612, 25.198], [0.523, 9.313, 20.394], [6.2, 5.234, 21.573], [4.248, 9.356, 20.422], [9.833, 7.831, 21.403], [0.724, 6.473, 23.195], [5.977, 5.058, 23.673], [5.973, 1.174, 25.161], [0.721, 7.715, 24.785], [2.52, 5.412, 18.611], [4.222, 7.716, 24.784], [7.86, 7.053, 19.295], [9.468, 8.86, 25.209], [1.114, 4.008, 20.129], [9.615, 7.751, 17.713], [7.331, 1.035, 19.03], [7.673, 0.858, 20.926], [0.722, 2.469, 24.778], [2.472, 6.416, 25.151], [4.226, 3.94, 23.386], [2.472, 1.17, 25.152], [0.72, 1.222, 23.195], [3.648, 1.692, 16.293], [7.705, 4.035, 20.762], [7.719, 7.716, 24.786], [0.989, 0.876, 19.635], [7.739, 7.649, 21.254], [2.472, 10.304, 23.68], [4.339, 1.962, 21.126], [2.275, 0.782, 18.118], [3.952, 0.23, 14.235], [2.457, 2.256, 21.604], [9.805, 10.66, 21.506], [9.31, 5.17, 21.533], [4.23, 1.222, 23.197], [2.472, 8.859, 25.207], [4.402, 6.09, 21.018], [2.495, 9.758, 21.479], [7.72, 1.222, 23.198], [0.724, 3.942, 23.384], [5.969, 8.863, 25.214], [2.476, 5.056, 23.673], [9.473, 6.418, 25.153], [5.975, 3.616, 25.199], [4.078, 10.75, 15.767], [8.048, 4.268, 18.864], [8.054, 3.951, 16.418], [2.518, 2.905, 18.304], [7.781, 1.426, 16.327], [10.123, 3.278, 17.76], [5.591, 9.062, 18.578], [4.256, 5.049, 12.847], [3.778, 3.96, 20.18], [5.522, 10.53, 16.108], [4.683, 3.363, 16.488], [3.961, 7.414, 17.349], [9.428, 5.729, 17.421], [2.462, 4.052, 19.32], [5.59, 7.848, 21.225], [0.265, 10.149, 15.243], [9.602, 0.446, 14.354], [2.497, 7.402, 18.224], [6.317, 2.602, 21.071], [7.692, 2.709, 15.493], [6.09, 3.029, 15.331], [9.04, 4.255, 17.647], [2.294, 9.269, 18.829], [6.266, 7.276, 18.214], [9.963, 8.701, 15.854], [5.379, 3.518, 18.003], [3.096, 9.909, 16.523], [7.819, 8.654, 17.298], [6.445, 6.559, 16.71], [3.877, 4.781, 16.075]]}, "run_times": ["melt and quench of 2 cells with the learned potential PET-MAD, 64 runs (174 atoms): 2,265 to 5,448 s each on 4 vCPUs (AMD EPYC, Intel Xeon).", "r²SCAN relaxation, 127 runs (174 atoms): 117 to 1,138 s each on 16 vCPUs (AMD EPYC, Intel Xeon).", "HSE06 single point, 4 runs (174 atoms): 547 to 857 s each on 16 vCPUs (AMD EPYC)."]}